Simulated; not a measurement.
{"formula": "C9H16DyNaO9", "space_group": "P-1", "property": "one free layer's structure and bands, and the energy to peel it off the crystal", "method": {"name": "r²SCAN+rVV10, with HSE06 for the gap that is marked so", "program": "our DFT code", "known_error": "In our tests its exfoliation energies lay within the wide scatter of measurements for three crystals and 35% under the one measurement for a fourth, the gaps of 11 monolayers were on average a fifth narrower than tunnelling spectra give on a substrate (which itself narrows them), and the ionisation energies of three dichalcogenides were within 0.15 eV of the usual values on a substrate, so that with the narrow gaps their affinities came out 0.4 to 0.6 eV too large, while wide-gap BN's ionisation energy was 1.5 eV too small. Those tests were all without HSE06."}, "notes": ["Here k is in the reciprocal vectors of the layer's cell.", "The band edges leave out the 4f levels of Dy, which may really lie in the gap and set the ionisation energy or the affinity.", "The layer's values leave out spin–orbit coupling.", "The shortest contact between the crystal's layers is H–H.", "The layer was relaxed with about 14 Å of vacuum between its images, keeping its symmetry, and wasn't tested for distortions or unstable vibrations. Its cell is converged to about 0.3% by its stress, with any steps made between relaxations in fixed cells.", "The space group and the ground state are the bulk crystal's, as are the sizes of the errors in the later notes, though their warnings about the method hold for the layer too.", "The remaining notes are on the crystal's structure and ground state.", "Dy is calculated as trivalent, with its 4f electrons held in the core, so their moment and levels are left out. Its PAW file is pslibrary's, regenerated with an added f projector that was set by agreement with VASP.", "The gap in r²SCAN+rVV10 is usually too narrow, but the 4f levels that are left out, above all Pr's and Tb's, can really lie inside a wide gap, and make the real one narrower still."], "caution": "Some of these results are doubtful; see the notes after them.", "values": {"exfoliation_energy_meV_per_Å2": 11.1, "exfoliation_energy_meV_per_atom": 12, "exfoliation_energy_without_relaxing_the_layer_meV_per_Å2": 14.1, "layer_band_gap_eV": 5.21, "layer_gap_is_direct": null, "layer_least_direct_gap_eV": 5.24, "layer_least_direct_gap_at": "k = (0.5, −0.5)", "layer_band_gap_hse06_eV": 6.52, "layer_ionisation_energy_eV": 6.34, "layer_electron_affinity_eV": 1.12, "layer_magnetic_order_without_4f_moments": "none", "layer_thickness_between_outermost_nuclei_Å": 9.11, "layer_strain_when_freed_percent": {"least": -0.6, "greatest": 0.7}, "layer_spacing_in_the_crystal_Å": 8.29, "shortest_contact_between_layers_Å": 2.16}, "structure": {"free_layer": {"layer_group_in_its_standard_setting": "p-1", "cell": {"a": 8.91, "b": 9.041, "gamma": 93.6}, "columns": ["element", "x", "y", "height_Å"], "atoms": [["Na", 0.0, 0.0, 0.0], ["Na", 0.5, 0.5, 0.0], ["Dy", 0.143, 0.3587, -0.486], ["Dy", 0.857, 0.6413, 0.486], ["H", 0.0075, 0.5962, -4.556], ["H", 0.588, 0.2955, -3.939], ["H", 0.0543, 0.1836, -3.74], ["H", 0.8318, 0.5899, -3.688], ["H", 0.7326, 0.8926, -3.508], ["H", 0.5661, 0.7726, -3.351], ["H", 0.9699, 0.7308, -3.312], ["H", 0.0187, 0.9931, -3.295], ["H", 0.906, 0.1297, -2.616], ["H", 0.6247, 0.4135, -2.521], ["H", 0.675, 0.2263, -2.518], ["H", 0.5839, 0.9439, -2.491], ["H", 0.2241, 0.1178, -2.155], ["H", 0.34, 0.8875, -1.423], ["H", 0.6773, 0.0522, -0.238], ["H", 0.4572, 0.8158, -0.193], ["H", 0.5428, 0.1842, 0.193], ["H", 0.3227, 0.9478, 0.238], ["H", 0.66, 0.1125, 1.423], ["H", 0.7759, 0.8822, 2.155], ["H", 0.4161, 0.0561, 2.491], ["H", 0.325, 0.7736, 2.518], ["H", 0.3753, 0.5865, 2.521], ["H", 0.094, 0.8703, 2.616], ["H", 0.9813, 0.0069, 3.295], ["H", 0.0301, 0.2692, 3.312], ["H", 0.4339, 0.2274, 3.351], ["H", 0.2674, 0.1074, 3.508], ["H", 0.1682, 0.4101, 3.688], ["H", 0.9457, 0.8164, 3.74], ["H", 0.412, 0.7045, 3.939], ["H", 0.9925, 0.4037, 4.556], ["C", 0.9529, 0.6147, -3.605], ["C", 0.0192, 0.1075, -2.937], ["C", 0.5912, 0.3015, -2.851], ["C", 0.6446, 0.8494, -2.829], ["C", 0.0144, 0.52, -2.532], ["C", 0.4398, 0.2476, -2.298], ["C", 0.7139, 0.7757, -1.658], ["C", 0.3449, 0.8522, -0.378], ["C", 0.2271, 0.7276, -0.165], ["C", 0.7729, 0.2724, 0.165], ["C", 0.6551, 0.1478, 0.378], ["C", 0.2861, 0.2243, 1.658], ["C", 0.5602, 0.7524, 2.298], ["C", 0.9856, 0.48, 2.532], ["C", 0.3554, 0.1506, 2.829], ["C", 0.4088, 0.6985, 2.851], ["C", 0.9808, 0.8925, 2.937], ["C", 0.0471, 0.3853, 3.605], ["O", 0.1139, 0.4322, -2.774], ["O", 0.3816, 0.1266, -2.718], ["O", 0.1169, 0.1273, -1.81], ["O", 0.38, 0.3262, -1.411], ["O", 0.9635, 0.5302, -1.341], ["O", 0.6672, 0.6472, -1.301], ["O", 0.8211, 0.8439, -1.024], ["O", 0.2633, 0.5971, -0.386], ["O", 0.9024, 0.2377, -0.195], ["O", 0.0976, 0.7622, 0.195], ["O", 0.7367, 0.4029, 0.386], ["O", 0.1789, 0.1561, 1.024], ["O", 0.3328, 0.3528, 1.301], ["O", 0.0365, 0.4698, 1.341], ["O", 0.62, 0.6738, 1.411], ["O", 0.8831, 0.8727, 1.81], ["O", 0.6185, 0.8734, 2.718], ["O", 0.8861, 0.5678, 2.774]], "relaxed_in": "r²SCAN+rVV10"}, "bulk_crystal": {"cell": {"a": 8.928, "b": 9.024, "c": 8.882, "alpha": 108.87, "beta": 97.34, "gamma": 94.34}, "sites": [["Na", "1a", 0, 0, 0], ["Na", "1e", 0.5, 0.5, 0], ["Dy", "2i", 0.1341, 0.3442, 0.945], ["H", "2i", 0.0985, 0.9164, 0.4053], ["H", "2i", 0.066, 0.1114, 0.4172], ["H", "2i", 0.1351, 0.4585, 0.4446], ["H", "2i", 0.1553, 0.0413, 0.7212], ["H", "2i", 0.1665, 1.0004, 0.2681], ["H", "2i", 0.1287, 0.6583, 0.5607], ["H", "2i", 0.2665, 0.6065, 0.4289], ["H", "2i", 0.3122, 0.8211, 0.8017], ["H", "2i", 0.3194, 0.955, -0.0027], ["H", "2i", 0.4445, 0.1578, 0.3132], ["H", "2i", 0.3276, 0.2743, 0.4354], ["H", "2i", 0.4499, 0.8103, 0.9582], ["H", "2i", 0.3762, 0.8786, 0.2501], ["H", "2i", 0.4099, 0.6972, 0.2751], ["H", "2i", 0.5005, 0.6352, 0.5974], ["H", "2i", 0.5504, 0.1214, 0.5581], ["C", "2i", 0.042, 0.5966, 0.3095], ["C", "2i", 0.074, -0.0066, 0.3352], ["C", "2i", 0.1499, 0.5801, 0.4453], ["C", "2i", 0.2212, 0.7174, 0.9597], ["C", "2i", 0.317, 0.297, 0.2026], ["C", "2i", 0.3337, 0.8338, 0.9296], ["C", "2i", 0.3901, 0.1532, 0.7262], ["C", "2i", 0.4034, 0.2732, 0.3478], ["C", "2i", 0.453, 0.8221, 0.3142], ["O", "2i", 0.0717, 0.3314, 0.6656], ["O", "2i", 0.0641, 0.0669, 0.7786], ["O", "2i", 0.0687, 0.538, 0.1648], ["O", "2i", 0.096, 0.7624, -0.0036], ["O", "2i", 0.2028, 0.1981, 0.1207], ["O", "2i", 0.2576, 0.5813, 0.9437], ["O", "2i", 0.3079, 0.0245, 0.6531], ["O", "2i", 0.3508, 0.2651, 0.8385], ["O", "2i", 0.3559, 0.4146, 0.163]], "relaxed_in": "r²SCAN+rVV10", "starting_structure": "a measured one from the Crystallography Open Database"}}, "ground_state": {"method": "r²SCAN+rVV10", "program": "our DFT code", "energy_above_hull_meV_per_atom": 87, "magnetic_order_without_4f_moments": "none"}, "notes_on_the_results": {"notes": ["The layer changes its shape when it's freed, with atoms moving by up to 1.0 Å.", "The layer's gap comes out indirect, with its valence top at k = (0.5, 0) and its conduction bottom at k = (0.5, −0.5), but by under 0.1 eV, too little for the method to settle.", "In HSE06, by our DFT code, at the same positions and without spin–orbit coupling, the layer's gap is 6.52 eV, direct or nearly so. The crystal's gap in HSE06 is 6.52 eV.", "The remaining notes are on the crystal's structure and ground state.", "The crystal's relaxation moved far from the starting structure."]}, "run_times": {"this_property": ["Our DFT code, r²SCAN+rVV10 single point, 14 runs (72 atoms): from 12 s to 23 s (both of those: 36 k-points) on 16 vCPUs, summing to 4.4 min.", "Our DFT code, r²SCAN+rVV10 relaxation in a fixed cell, 9 runs (72 atoms): from 60 s (36 k-points, 12 steps) to 2.0 min (9 k-points, cell with vacuum, 20 steps) on 16 vCPUs (AMD EPYC), summing to 12 min.", "Our DFT code, r²SCAN+rVV10 single point with band energies, 2 runs (72 atoms, 9 k-points, cell with vacuum): 54 s (bands at 28 k-points) and 60 s (bands at 38 k-points) on 16 vCPUs (AMD EPYC).", "Our DFT code, HSE06 single point with band energies, 2 runs (72 atoms): 2.0 min (12 k-points, bands at 1 k-point) and 11 min (4 k-points, bands at 3 k-points, cell with vacuum) on 32 vCPUs (AMD EPYC).", "Together these used 12 vCPU-hours."]}}